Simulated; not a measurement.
{"title": "First ligand exchange, on hydroxylated wurtzite ZnO(0001), with 5.6 bridging OH per nm²: InMe₃ binds at O–H and loses Me as CH₄", "sort": "first ligand exchange", "process": "Steps of this sort occur in a precursor's half-cycle of atomic layer deposition. These molecules and this surface are one of many combinations that were calculated for comparison, and need not be a working process.", "equation": "O–H* + InMe₃ → O–InMe₂* + CH₄", "notation": "A star marks what is bound to the surface. Me is methyl.", "surface": "hydroxylated wurtzite ZnO(0001), with 5.6 bridging OH per nm²", "molecules": ["InMe₃, trimethylindium (TMIn)", "CH₄, methane"], "series": [{"series": "on several surfaces: InMe₃ binds at X–H and loses Me as CH₄", "what_changes": "the surface", "here": "hydroxylated wurtzite ZnO(0001), with 5.6 bridging OH per nm²"}, {"series": "on hydroxylated wurtzite ZnO(0001), with 5.6 bridging OH per nm²: MMe₃ binds at O–H and loses Me as CH₄", "what_changes": "the central atom M", "here": "In"}], "method": {"slab": "The slab was cut from the bulk crystal, with 4 bilayers, of which the lowest 2 are held. It has one OH for every two top Zn, at places that were sought with the learned potential PET-MAD and ranked in r²SCAN+rVV10. Its back has H on half of the O, which fills its bands. The cell has r²SCAN+rVV10's own lattice constants. The slab is undoped, so the field of the crystal's spontaneous polarisation isn't screened by carriers. For this record DFT relaxed all but the 54 held atoms of the slab's 114 (Zn₄₈H₁₂O₅₄), in a periodic cell of 11.17 by 11.17 Å at 120° (1.08 nm²) that is 27.5 Å high.", "dft": "Plane-wave PAW DFT in our DFT code, with a cutoff of 540 eV (around which the plane waves fade out), the Γ point alone, Gaussian smearing of 0.01 eV and a dipole correction. Each gas is one molecule in a box, at the same cutoff. Structures were converged on r²SCAN+rVV10's own forces, to 0.03 eV/Å unless a doubt says otherwise, by our optimiser, in which a learned potential only chooses the next point. Each energy is then a single point with a search for lower electronic states, magnetic ones included. The values in HSE06-D3(BJ), rev-vdW-DF2, RPBE and ωB97M-V are such single points on r²SCAN+rVV10's structures, and not those methods' own minima or saddles. RPBE has no dispersion term, so can put a state that dispersion binds, as it does a large adsorbed molecule, far too high.", "search": "Paths were searched with the potential PET-MAD (PET-MAD-S 1.6, learned from r²SCAN without spin), with D3(BJ) added. From 16 choices of reacting atoms it relaxed 224 poses with the bonds half made, tried to climb from 32 of them to saddles, and drove the bonds from 20 other starts, and found 48 paths, repeats included. The choices were of these sorts: at an OH bonded to three Zn, with that group's own hydrogen; at an OH bonded to three Zn, with the proton of a neighbour, an OH bonded to three Zn; at an O atom bonded to four Zn, with the proton of a neighbour, an OH bonded to three Zn; at an OH bonded to three Zn, with that group's own hydrogen, from a start that also touches an O atom bonded to four Zn; at an OH bonded to three Zn, with that group's own hydrogen, from a start that also touches an OH bonded to three Zn. A second learned potential made 177 further searches for saddles and relaxed 200 poses of the adsorbed gas. 9 of the lowest paths were then tried in DFT. The record gives one that runs downhill from the gas if there is one, and otherwise the lowest, preferring those without side reactions. Each saddle has a negative curvature in DFT, and was followed down on both sides. A lower path, or another reaction altogether, may exist. Any barrier between the gas and the path's start wasn't searched for in DFT.", "zero_point_terms": "They are harmonic, from the vibrations of 15 atoms at and around the reacting bonds, with all the others held. Each is for r²SCAN+rVV10's own states, and needn't suit a method whose value is between others. None is given for a value whose free molecule isn't wholly among those atoms.", "warnings": "The optimiser's points go through the program's interface for dynamics, which can warn of a trajectory's energy whenever the search jumps to an unrelated structure. A real change of electronic state at a given structure shows against its single point, and is then listed as a doubt."}, "known_errors": ["This sort of step missed our check against measurements. Against 4 measured apparent activation energies, of silanes with silica's OH and of water with Al–CH₃, with zero-point terms added, r²SCAN+rVV10 was off by 0.27 eV on average (31% of their mean size), and too low in 2. On the same structures the error was 0.26 eV (30%) in HSE06-D3(BJ), 0.28 eV (33%) in rev-vdW-DF2, 0.48 eV (56%) in RPBE. Of 5 differences over 0.3 eV between those cases, r²SCAN+rVV10 had the right sign in 3, and was off by 0.45 eV (55%) on average. One reference was measured in supercritical CO₂, and one is our slope through two measured rates. No barrier of a metal precursor, or on a nitride, was checked. As a rough test of energies, one molecule's ligand exchanges in r²SCAN+rVV10 released this share of a whole cycle's measured heat, which includes the film's condensation: 72% for Al₂O₃.", "In 97 random steps of this kind, searched with one potential, a second search with twice the tries found a path more than 0.1 eV lower, or one with no barrier, in 16, where barriers averaged 0.9 eV. Three slower ones hadn't ended, and neither search can find a mechanism that wasn't among its routes.", "On our structures, mostly of non-metals, VASP's single points repeated 133 of r²SCAN+rVV10's barriers to 0.008 eV on average (1% of their mean size), and 159 reaction energies to 0.012 eV (1%). A finer k-mesh moved such values by under 0.01 eV on average (under 1%), and by 0.17 eV at most.", "Energies are electronic ones, extrapolated to no smearing, with no zero-point, thermal or entropy terms and no spin–orbit coupling. They hold for this slab and coverage, and the slab's size wasn't varied for this case."], "doubts": ["Some of these results are doubtful; see the notes after them."], "reacting_bonds": {"site_and_mechanism": "at an OH bonded to three Zn, with that group's own hydrogen, from a start that also touches an O atom bonded to four Zn (as the search began, since a pair that it drew together doesn't meet on the path)", "bonds_to_form": ["H111–C116", "In115–O105"], "bonds_to_break": ["O105–H111", "In115–C116"], "pairs_that_the_search_drew_together": ["In115–O82"]}, "outcome": "Two saddles were found on the path.", "values": [{"quantity": "barrier", "definition": "The energy of saddle 2 less that of intermediate 1. It's the path's largest rise from a minimum to a later saddle.", "eV": {"r²SCAN+rVV10": 0.8, "HSE06-D3(BJ)": 0.88, "rev-vdW-DF2": 0.75, "RPBE": 0.82, "ωB97M-V": 0.99}, "agreement": "The slab's 4 methods with dispersion span 0.24 eV, or 30% of r²SCAN+rVV10's value.", "zero_point_term_to_add_eV": {"r²SCAN+rVV10": -0.11}}, {"quantity": "saddle's energy from the gas", "definition": "The energy of saddle 1 less that of the reactants apart. It's negative where the saddle lies below the gas's level.", "eV": {"r²SCAN+rVV10": -1.4, "HSE06-D3(BJ)": -1.35, "rev-vdW-DF2": -0.97, "RPBE": 0.18, "ωB97M-V": -1.28}, "agreement": "The slab's 4 methods with dispersion agree on the sign, and span 0.43 eV, or 31% of r²SCAN+rVV10's value. RPBE, without dispersion, has the opposite sign to r²SCAN+rVV10."}, {"quantity": "reverse barrier, out of an earlier well", "definition": "The energy of saddle 1 less that of intermediate 1. It's the largest such rise on the way back from the path's end. Intermediate 1 comes before the step's own change is complete, and from the path's end back to it the largest rise is only 0.66 eV in r²SCAN+rVV10.", "eV": {"r²SCAN+rVV10": 0.97, "HSE06-D3(BJ)": 1.12, "rev-vdW-DF2": 1.11, "RPBE": 1.31, "ωB97M-V": 1.0}, "agreement": "The slab's 4 methods with dispersion span 0.15 eV, or 15% of r²SCAN+rVV10's value.", "zero_point_term_to_add_eV": {"r²SCAN+rVV10": -0.01}}, {"quantity": "adsorption energy", "definition": "The energy of the path's start less that of the reactants apart. It's negative where the gas binds, before it reacts. Places near the reacting sites were searched, and DFT also began from the lowest pose of a separate search over the whole face.", "eV": {"r²SCAN+rVV10": -1.53, "HSE06-D3(BJ)": -1.55, "rev-vdW-DF2": -1.11, "RPBE": 0.0, "ωB97M-V": -1.44}, "agreement": "The slab's 4 methods with dispersion agree on the sign, and span 0.44 eV, or 29% of r²SCAN+rVV10's value."}, {"quantity": "reaction energy", "definition": "The energy of the products apart less that of the reactants apart. It's negative where the step releases energy. The surface after was relaxed from this path's end, and may not be in its lowest form.", "eV": {"r²SCAN+rVV10": -1.96, "HSE06-D3(BJ)": -1.95, "rev-vdW-DF2": -1.79, "RPBE": -1.25, "ωB97M-V": -1.79}, "agreement": "The slab's 4 methods with dispersion agree on the sign, and span 0.17 eV, or 9% of r²SCAN+rVV10's value. RPBE, without dispersion, has the same sign as r²SCAN+rVV10."}, {"quantity": "reaction energy to the lowest product found", "definition": "The same equation's energy, to the lowest product of a separate search over sites and conformers, which a learned potential proposed and DFT relaxed. No path to that product was calculated. This case's series take this value. Its route or site, before it relaxed: with the In set on two O of the face's, in a search over the places beside its anchor. In it O106 is bonded to Zn94, Zn102, In115 and Zn92; In115 is bonded to O106, C124, C116 and O105.", "eV": {"r²SCAN+rVV10": -2.04, "HSE06-D3(BJ)": -2.05, "rev-vdW-DF2": -1.88, "RPBE": -1.38, "ωB97M-V": -1.89}, "agreement": "The slab's 4 methods with dispersion agree on the sign, and span 0.17 eV, or 8% of r²SCAN+rVV10's value. RPBE, without dispersion, has the same sign as r²SCAN+rVV10."}, {"quantity": "reaction energy before anything leaves", "definition": "The energy of the path's end less that of the reactants apart.", "eV": {"r²SCAN+rVV10": -2.24, "HSE06-D3(BJ)": -2.23, "rev-vdW-DF2": -1.97, "RPBE": -1.04, "ωB97M-V": -2.07}, "agreement": "The slab's 4 methods with dispersion agree on the sign, and span 0.27 eV, or 12% of r²SCAN+rVV10's value. RPBE, without dispersion, has the same sign as r²SCAN+rVV10."}, {"quantity": "desorption energy of what leaves", "definition": "The energy of the products apart less that of the path's end. It includes the surface's relaxation afterwards, and no barrier to it was searched for.", "eV": {"r²SCAN+rVV10": 0.28, "HSE06-D3(BJ)": 0.27, "rev-vdW-DF2": 0.18, "RPBE": -0.21, "ωB97M-V": 0.28}, "agreement": "The slab's 4 methods with dispersion agree on the sign, and span 0.10 eV, or 36% of r²SCAN+rVV10's value. RPBE, without dispersion, has the opposite sign to r²SCAN+rVV10.", "zero_point_term_to_add_eV": {"r²SCAN+rVV10": -0.04}}], "rate_constants": {"about": "log₁₀ of rates in s⁻¹ over one saddle at one site, by harmonic transition-state theory. Each takes its method's energies, and r²SCAN+rVV10's quantum vibrations of the atoms that the zero-point terms cover, with those under 50 cm⁻¹ raised to that. The spread is that of the methods with dispersion. It isn't the whole error, since tunnelling, other paths, anharmonic motion and the other atoms' entropy are left out. None is given where a barrier is too low for the theory, or from a molecule that the method binds by under 3kT. They haven't been checked against measurements, and aren't rates of growth or etching.", "tables": [{"of": "From intermediate 1 over saddle 2.", "rates": [{"celsius": 100, "log10_per_second": {"r²SCAN+rVV10": 3.1, "HSE06-D3(BJ)": 2.1, "rev-vdW-DF2": 3.8, "RPBE": 2.9, "ωB97M-V": 0.5}, "spread_in_decades": 3.3}, {"celsius": 200, "log10_per_second": {"r²SCAN+rVV10": 5.1, "HSE06-D3(BJ)": 4.3, "rev-vdW-DF2": 5.7, "RPBE": 4.9, "ωB97M-V": 3.1}, "spread_in_decades": 2.6}, {"celsius": 300, "log10_per_second": {"r²SCAN+rVV10": 6.4, "HSE06-D3(BJ)": 5.7, "rev-vdW-DF2": 6.8, "RPBE": 6.2, "ωB97M-V": 4.7}, "spread_in_decades": 2.1}, {"celsius": 400, "log10_per_second": {"r²SCAN+rVV10": 7.3, "HSE06-D3(BJ)": 6.7, "rev-vdW-DF2": 7.7, "RPBE": 7.1, "ωB97M-V": 5.8}, "spread_in_decades": 1.9}]}, {"of": "Backwards from intermediate 1 over saddle 1.", "rates": [{"celsius": 100, "log10_per_second": {"r²SCAN+rVV10": -0.5, "HSE06-D3(BJ)": -2.5, "rev-vdW-DF2": -2.4, "RPBE": null, "ωB97M-V": -0.9}, "spread_in_decades": 2.0}, {"celsius": 200, "log10_per_second": {"r²SCAN+rVV10": 2.2, "HSE06-D3(BJ)": 0.7, "rev-vdW-DF2": 0.8, "RPBE": null, "ωB97M-V": 2.0}, "spread_in_decades": 1.5}, {"celsius": 300, "log10_per_second": {"r²SCAN+rVV10": 4.0, "HSE06-D3(BJ)": 2.7, "rev-vdW-DF2": 2.8, "RPBE": null, "ωB97M-V": 3.8}, "spread_in_decades": 1.3}, {"celsius": 400, "log10_per_second": {"r²SCAN+rVV10": 5.3, "HSE06-D3(BJ)": 4.2, "rev-vdW-DF2": 4.3, "RPBE": null, "ωB97M-V": 5.1}, "spread_in_decades": 1.1}]}]}, "notes": ["Where two minima follow each other on the path, the saddle between them wasn't located. They can differ in conformation or in bonding.", "The first path began above the adsorbed complex, and had its top at -0.58 eV from the reactants apart in r²SCAN+rVV10. So the potential also drove the step's bonds from that complex, and DFT tried the lowest of those paths. This record gives the second path. The first's last energy is -1.98 eV."], "states": {"about": "All of these are r²SCAN+rVV10's, unless a key names another method. An atom's number is its place in the cell, and a bonded neighbour is any atom within about 1.3 times the sum of the covalent radii, which at a saddle can be a mere contact. Energies count from the surface before the step, with any arriving gas far away. An imaginary wavenumber is from DFT's curvature along a direction that the optimiser's model gave, so its size is a lower limit. Stiff vibrations are the harmonic ones above 1300 cm⁻¹, of the atoms around the reacting bonds alone. A slab's gap and edges are those of the whole thin slab at its k-points, surface states and underside included, so they aren't the material's own. Where a molecule has no bound empty level, its LUMO is a state of its box. The dipole is the whole cell's, and is positive where its positive end is on top.", "in_order": [{"state": "the surface before the step", "is": "a minimum", "lengths_Å": {"O105–H111": 0.96}, "stiff_vibrations_per_cm": [3834], "bonded_neighbours_Å": {"O82": "Zn100 1.95, Zn70 2.01, Zn94 2.05, Zn91 2.05", "O105": "H111 0.96, Zn99 2.09, Zn91 2.20, Zn94 2.20", "H111": "O105 0.96"}, "bader_charges_e": {"O82": -1.27, "O105": -1.25, "H111": 0.54}, "gap_eV": {"r²SCAN+rVV10": 1.57, "HSE06-D3(BJ)": 2.86}, "band_edges_from_the_vacuum_eV": {"r²SCAN+rVV10": {"highest_filled": -4.23, "lowest_empty": -2.67}, "HSE06-D3(BJ)": {"highest_filled": -4.99, "lowest_empty": -2.13}}, "dipole_e_Å": 0.35}, {"state": "the arriving gas", "is": "a molecule of InC₃H₉", "lengths_Å": {"In115–C116": 2.17}, "stiff_vibrations_per_cm": [1450, 1453, 3035, 3106, 3128], "bonded_neighbours_Å": {"In115": "C116 2.17, C120 2.17, C124 2.17", "C116": "H119 1.09, H118 1.09, H117 1.09, In115 2.17"}, "bader_charges_e": {"In115": 1.23, "C116": -0.38}, "homo_lumo_gap_eV": {"r²SCAN+rVV10": 4.75, "HSE06-D3(BJ)": 5.39}}, {"state": "the path's start", "is": "a minimum", "energy_eV": -1.53, "lengths_Å": {"H111–C116": 4.35, "In115–O105": 2.13, "O105–H111": 0.98, "In115–C116": 2.36, "In115–O82": 3.75}, "stiff_vibrations_per_cm": [1437, 1456, 2973, 3026, 3076, 3363], "bonded_neighbours_Å": {"O82": "Zn100 1.98, Zn94 1.99, Zn91 2.02, Zn70 2.06", "O105": "H111 0.98, Zn99 1.97, In115 2.13", "H111": "O105 0.98", "In115": "O105 2.13, C120 2.17, C124 2.19, C116 2.36", "C116": "H118 1.09, H119 1.10, H117 1.10, Zn94 2.27, In115 2.36"}, "bader_charges_e": {"O82": -1.27, "O105": -1.29, "H111": 0.61, "In115": 1.4, "C116": -0.49, "sum over the atoms from the gas": 0.01}, "gap_eV": {"r²SCAN+rVV10": 1.65, "HSE06-D3(BJ)": 2.96}, "dipole_e_Å": -0.22, "other_bonds_since_the_reactants": "Zn94–C116, Zn96–O106 and Zn97–O106 formed, and Zn91–O105, Zn92–O106, Zn94–O105, Zn94–O106 and Zn96–O108 parted"}, {"state": "saddle 1", "is": "a saddle", "energy_eV": -1.4, "lengths_Å": {"H111–C116": 4.26, "In115–O105": 2.14, "O105–H111": 0.97, "In115–C116": 2.52, "In115–O82": 3.58}, "angles_deg": {"O105–H111–C116": 26, "In115–C116–H111": 32, "H111–O105–In115": 100, "C116–In115–O105": 94}, "imaginary_wavenumber_per_cm": 60, "stiff_vibrations_per_cm": [1436, 1454, 2961, 3008, 3065, 3763], "bonded_neighbours_Å": {"O82": "Zn100 1.98, Zn94 2.00, Zn91 2.01, Zn70 2.03", "O105": "H111 0.97, Zn99 1.98, In115 2.14", "H111": "O105 0.97", "In115": "O105 2.14, C120 2.18, C124 2.19, C116 2.52", "C116": "H118 1.09, H117 1.10, H119 1.10, Zn94 2.12, In115 2.52"}, "bader_charges_e": {"O82": -1.27, "O105": -1.22, "H111": 0.56, "In115": 1.44, "C116": -0.47}, "gap_eV": {"r²SCAN+rVV10": 1.65, "HSE06-D3(BJ)": 2.95}, "dipole_e_Å": -0.14, "other_bonds_since_the_reactants": "Zn94–C116, Zn96–O106 and Zn97–O106 formed, and Zn91–O105, Zn92–O106, Zn94–O105, Zn94–O106 and Zn96–O108 parted"}, {"state": "intermediate 1", "is": "a minimum", "energy_eV": -2.38, "lengths_Å": {"H111–C116": 4.49, "In115–O105": 2.15, "O105–H111": 0.96, "In115–C116": 4.38, "In115–O82": 5.1}, "stiff_vibrations_per_cm": [1447, 1452, 2987, 3058, 3082, 3804], "bonded_neighbours_Å": {"O82": "Zn91 1.92, Zn100 1.97, Zn70 2.02, Zn94 2.07", "O105": "H111 0.96, Zn99 1.97, In115 2.15", "H111": "O105 0.96", "In115": "O108 2.14, O105 2.15, C120 2.16, C124 2.17", "C116": "H117 1.09, H118 1.09, H119 1.10, Zn94 1.99"}, "bader_charges_e": {"O82": -1.27, "O105": -1.25, "H111": 0.56, "In115": 1.5, "C116": -0.35}, "gap_eV": {"r²SCAN+rVV10": 1.54, "HSE06-D3(BJ)": 2.52}, "dipole_e_Å": -0.29, "other_bonds_since_the_reactants": "Zn94–C116, Zn96–O106, Zn97–O106 and O108–In115 formed, and Zn91–O105, Zn91–O108, Zn92–O106, Zn93–O104, Zn94–O105, Zn94–O106 and Zn96–O108 parted"}, {"state": "intermediate 2", "is": "a minimum", "energy_eV": -2.24, "lengths_Å": {"H111–C116": 2.15, "In115–O105": 2.21, "O105–H111": 0.97, "In115–C116": 4.56, "In115–O82": 5.12}, "other_bonds_since_the_reactants": "Zn94–C116, Zn96–O106, Zn97–O106 and O108–In115 formed, and Zn91–O108, Zn92–O106, Zn93–O104, Zn94–O105, Zn94–O106 and Zn96–O108 parted"}, {"state": "saddle 2", "is": "a saddle", "energy_eV": -1.57, "lengths_Å": {"H111–C116": 1.36, "In115–O105": 2.14, "O105–H111": 1.3, "In115–C116": 3.95, "In115–O82": 4.91}, "angles_deg": {"O105–H111–C116": 168, "In115–C116–H111": 36, "H111–O105–In115": 117, "C116–In115–O105": 39}, "imaginary_wavenumber_per_cm": 1172, "stiff_vibrations_per_cm": [1451, 1496, 1561, 2973, 3042, 3091], "bonded_neighbours_Å": {"O82": "Zn100 1.95, Zn94 1.98, Zn70 2.00, Zn91 2.01", "O105": "Zn99 2.04, Zn91 2.05, In115 2.14", "H111": "C116 1.36", "In115": "O105 2.14, O108 2.15, C124 2.16, C120 2.16", "C116": "H119 1.09, H117 1.09, H118 1.10, H111 1.36, Zn94 2.21"}, "bader_charges_e": {"O82": -1.28, "O105": -1.26, "H111": 0.42, "In115": 1.47, "C116": -0.4}, "gap_eV": {"r²SCAN+rVV10": 1.65, "HSE06-D3(BJ)": 2.86}, "dipole_e_Å": -0.23, "other_bonds_since_the_reactants": "Zn94–C116, Zn96–O106, Zn97–O106 and O108–In115 formed, and Zn91–O108, Zn92–O106, Zn93–O104, Zn94–O105, Zn94–O106 and Zn96–O108 parted"}, {"state": "the path's end", "is": "a minimum", "energy_eV": -2.24, "lengths_Å": {"H111–C116": 1.09, "In115–O105": 2.13, "O105–H111": 2.58, "In115–C116": 4.46, "In115–O82": 4.55}, "bonded_neighbours_Å": {"O82": "Zn100 1.93, Zn94 1.97, Zn70 1.97, Zn91 2.00", "O105": "Zn99 2.06, Zn91 2.07, Zn94 2.12, In115 2.13", "H111": "C116 1.09", "In115": "O105 2.13, O108 2.18, C124 2.16, C120 2.17", "C116": "H117 1.09, H118 1.09, H119 1.09, H111 1.09"}, "bader_charges_e": {"O82": -1.28, "O105": -1.28, "H111": 0.02, "In115": 1.47, "C116": -0.04}, "gap_eV": {"r²SCAN+rVV10": 1.63, "HSE06-D3(BJ)": 2.93}, "dipole_e_Å": -0.17, "other_bonds_since_the_reactants": "Zn96–O106, Zn97–O106 and O108–In115 formed, and Zn91–O108, Zn92–O106, Zn93–O104, Zn94–O106 and Zn96–O108 parted"}, {"state": "the surface after the step", "is": "a minimum", "lengths_Å": {"In115–O105": 2.13, "In115–O82": 4.55}, "bonded_neighbours_Å": {"O82": "Zn100 1.93, Zn94 1.97, Zn70 1.97, Zn91 2.00", "O105": "Zn99 2.05, Zn91 2.07, Zn94 2.11, In115 2.13", "In115": "O105 2.13, O108 2.18, C124 2.16, C120 2.17"}, "bader_charges_e": {"O82": -1.28, "O105": -1.28, "In115": 1.47}, "gap_eV": {"r²SCAN+rVV10": 1.61, "HSE06-D3(BJ)": 2.92}, "band_edges_from_the_vacuum_eV": {"r²SCAN+rVV10": {"highest_filled": -5.15, "lowest_empty": -3.54}, "HSE06-D3(BJ)": {"highest_filled": -5.97, "lowest_empty": -3.05}}, "dipole_e_Å": -0.19, "other_bonds_since_the_reactants": "Zn96–O106, Zn97–O106 and O108–In115 formed, and Zn91–O108, Zn92–O106, Zn93–O104, Zn94–O106 and Zn96–O108 parted"}, {"state": "the leaving gas", "is": "a molecule of CH₄", "lengths_Å": {"H111–C116": 1.09}, "bonded_neighbours_Å": {"H111": "C116 1.09", "C116": "H118 1.09, H117 1.09, H111 1.09, H119 1.09"}, "bader_charges_e": {"H111": -0.01, "C116": 0.02}, "homo_lumo_gap_eV": {"r²SCAN+rVV10": 9.74, "HSE06-D3(BJ)": 10.18}}]}, "structures": {"about": "Positions in Å of the reacting groups and the atoms that hold them, with the vacuum along +z. The slab is periodic in its plane, so two bonded atoms may be printed a cell apart. The minima and saddles are r²SCAN+rVV10's.", "the path's start": "Zn70 1.77 3.19 12.97; O82 1.73 3.18 15.03; Zn91 0.74 1.46 15.39; Zn94 0.84 4.88 15.56; Zn99 -1.98 3.25 15.40; Zn100 3.68 3.10 15.37; O105 -1.41 2.98 17.27; O108 -0.51 0.49 16.82; H111 -1.23 2.01 17.28; In115 0.22 3.73 18.42; C116 0.74 5.88 17.59; H117 0.60 6.09 18.66; H118 1.76 6.22 17.39; H119 0.03 6.57 17.12; C120 -0.76 4.24 20.29; H121 -1.58 4.94 20.09; H122 -0.08 4.71 20.99; H123 -1.19 3.36 20.76; C124 1.99 2.46 18.27; H125 1.86 1.61 17.60; H126 2.84 3.06 17.92; H127 2.25 2.06 19.26", "saddle 1": "Zn70 1.77 3.19 12.95; O82 1.73 3.16 14.99; Zn91 0.74 1.46 15.37; Zn94 0.84 4.83 15.64; Zn99 -2.00 3.28 15.31; Zn100 3.68 3.11 15.34; O105 -1.69 3.17 17.26; O108 -0.52 0.62 16.90; H111 -2.02 2.30 17.51; In115 0.22 3.12 18.23; C116 0.78 5.51 17.65; H117 0.37 5.40 18.67; H118 1.83 5.79 17.79; H119 0.23 6.39 17.29; C120 -0.52 3.31 20.27; H121 -1.33 4.05 20.29; H122 0.27 3.64 20.95; H123 -0.91 2.36 20.63; C124 2.16 2.15 17.98; H125 2.25 1.38 17.21; H126 2.91 2.92 17.80; H127 2.38 1.67 18.94", "saddle 2": "Zn70 1.80 3.20 12.89; O82 1.83 3.25 14.89; Zn91 0.73 1.66 15.43; Zn94 0.86 4.87 15.50; Zn99 -1.78 3.12 15.41; Zn100 3.73 3.16 15.32; O105 -0.37 2.69 16.82; O108 -1.75 -0.16 17.24; H111 0.25 3.79 17.13; In115 -1.05 1.47 18.45; C116 0.80 4.89 17.71; H117 1.31 4.31 18.48; H118 1.51 5.69 17.46; H119 -0.07 5.38 18.17; C120 -2.91 2.45 18.96; H121 -3.43 2.66 18.03; H122 -2.75 3.39 19.49; H123 -3.54 1.80 19.57; C124 0.78 0.68 19.30; H125 1.36 0.27 18.47; H126 1.37 1.45 19.79; H127 0.58 -0.12 20.01", "the path's end": "Zn70 1.82 3.20 12.83; O82 1.93 3.25 14.80; Zn91 0.78 1.71 15.37; Zn94 0.76 4.67 15.48; Zn99 -1.77 3.20 15.36; Zn100 3.79 3.17 15.30; O105 -0.12 3.11 16.60; O108 -1.40 0.19 17.22; H111 -0.12 5.31 17.94; In115 -0.68 1.95 18.30; C116 0.19 6.32 18.21; H117 0.19 6.42 19.30; H118 1.19 6.52 17.84; H119 -0.51 7.05 17.79; C120 -2.55 2.87 18.86; H121 -3.16 2.96 17.95; H122 -2.40 3.87 19.27; H123 -3.10 2.26 19.58; C124 1.19 1.19 19.09; H125 1.76 0.78 18.25; H126 1.78 1.97 19.57; H127 1.02 0.38 19.81"}, "notes_on_the_results": {"doubts": ["The barrier counts from a well 0.85 eV below the whole adsorbed gas, in which a ligand has passed to the surface (Zn94–C116 formed). It isn't that of a direct exchange."]}, "run_times": ["search for the step's paths with the learned potential PET-MAD and D3(BJ) (127 atoms): 4,092 s on 16 vCPUs (AMD EPYC).", "first guesses at the step's saddles with the learned potential PET-MAD and D3(BJ) (127 atoms): 508 s on 16 vCPUs (AMD EPYC).", "searches for saddles and their ends with a learned potential, and not DFT, 3 runs (127 atoms): 18 to 343 s each on one shared H100.", "turning groups about their bonds, with no energies: 2 s on 4 vCPUs (AMD EPYC).", "relaxations with a learned potential, and not DFT, 2 runs (122 to 127 atoms): 39 to 52 s each on one shared H100.", "checks of the proposed structures with the learned potential PET-MAD and D3(BJ), 2 runs (127 atoms): 44 to 147 s each on 8 vCPUs (AMD EPYC).", "r²SCAN+rVV10 relaxation in our DFT code, with the learned potential PET-MAD choosing the steps, 13 runs (114 to 127 atoms): 33 to 270 s each on 16 vCPUs (AMD EPYC, AMD EPYC 9755, Intel Xeon, Intel Xeon 6975P-C, Intel Xeon Platinum 8124M, Intel Xeon Platinum 8259CL).", "r²SCAN+rVV10 single point in our DFT code, with a search for lower electronic states, 22 runs (114 to 127 atoms): 41 to 123 s each on 16 vCPUs (AMD EPYC, AMD EPYC 9755, Intel Xeon, Intel Xeon 6975P-C).", "r²SCAN+rVV10 relaxation of a molecule in our DFT code, with the learned potential PET-MAD choosing the steps, 5 runs (5 to 13 atoms): 13 to 51 s each on 8 vCPUs (AMD EPYC, AMD EPYC 9755).", "r²SCAN+rVV10 single point of a molecule in our DFT code, with a search for lower electronic states, 5 runs (5 to 13 atoms): 15 to 27 s each on 8 vCPUs (AMD EPYC, AMD EPYC 9755).", "r²SCAN+rVV10 search for saddles and their ends in our DFT code, with the learned potential PET-MAD choosing the steps, 2 runs (127 atoms): 1,199 to 1,606 s each on 16 vCPUs (AMD EPYC 9755, Intel Xeon 6975P-C).", "search for the lowest product with the learned potential PET-MAD and D3(BJ) (127 atoms): 432 s on 16 vCPUs (AMD EPYC).", "relaxations with the learned potential PET-MAD and D3(BJ) (122 atoms): 171 s on 16 vCPUs (AMD EPYC).", "rev-vdW-DF2 single point in our DFT code, with a search for lower electronic states, 2 runs (114 to 122 atoms): 48 to 78 s each on 16 vCPUs (AMD EPYC, Intel Xeon).", "RPBE single point in our DFT code, with a search for lower electronic states, 2 runs (114 to 122 atoms): 33 to 35 s each on 16 vCPUs (AMD EPYC).", "HSE06-D3(BJ) single point in our DFT code, with a search for lower electronic states (122 atoms): 22 s on one H100.", "ωB97M-V single point in our DFT code, with a search for lower electronic states (122 atoms): 27 s on one H100.", "rev-vdW-DF2 single point of a molecule in our DFT code, with a search for lower electronic states, 3 runs (5 to 13 atoms): 11 to 50 s each on 8 vCPUs (AMD EPYC, AMD EPYC 9755, Intel Xeon).", "RPBE single point of a molecule in our DFT code, with a search for lower electronic states, 3 runs (5 to 13 atoms): 7 to 12 s each on 8 vCPUs (AMD EPYC, AMD EPYC 9755).", "HSE06-D3(BJ) single point of a molecule in our DFT code, with a search for lower electronic states, 3 runs (5 to 13 atoms): 12 to 27 s each on 8 vCPUs (AMD EPYC, AMD EPYC 9755).", "HSE06-D3(BJ) single point in our DFT code, with a search for lower electronic states (114 atoms): 16 s on one H200.", "rev-vdW-DF2 single points on 5 structures in our DFT code, with a search for lower electronic states (127 atoms): 459 s on 16 vCPUs (AMD EPYC 9755).", "RPBE single points on 5 structures in our DFT code, with a search for lower electronic states (127 atoms): 313 s on 16 vCPUs (AMD EPYC 9755).", "HSE06-D3(BJ) single points on 5 structures in our DFT code, with a search for lower electronic states (127 atoms): 2,440 s on 16 vCPUs (AMD EPYC 9755).", "r²SCAN+rVV10 force constants by finite differences in our DFT code, 13 runs (114 to 127 atoms): 318 to 2,173 s each on 16 vCPUs (AMD EPYC, AMD EPYC 9755, Intel Xeon).", "r²SCAN+rVV10 force constants by finite differences in our DFT code, 4 runs (5 to 13 atoms): 61 to 367 s each on 8 vCPUs (AMD EPYC, AMD EPYC 9755, Intel Xeon).", "search for paths from the adsorbed complex with the learned potential PET-MAD and D3(BJ) (127 atoms): 4,708 s on 8 vCPUs (AMD EPYC 9755).", "r²SCAN+rVV10 search for a saddle in our DFT code, with the learned potential PET-MAD choosing the steps (127 atoms): 206 s on 16 vCPUs (AMD EPYC 9755).", "ωB97M-V single point of a molecule in our DFT code, with a search for lower electronic states, 2 runs (5 to 13 atoms): 61 to 71 s each on 8 vCPUs (AMD EPYC, AMD EPYC 9755).", "ωB97M-V single point in our DFT code, with a search for lower electronic states (114 atoms): 21 s on one H200.", "rev-vdW-DF2 single points on 6 structures in our DFT code, with a search for lower electronic states (127 atoms): 472 s on 16 vCPUs (AMD EPYC 9755).", "RPBE single points on 6 structures in our DFT code, with a search for lower electronic states (127 atoms): 289 s on 16 vCPUs (AMD EPYC 9755).", "HSE06-D3(BJ) single points on 6 structures in our DFT code, with a search for lower electronic states (127 atoms): 82 s on one H100.", "ωB97M-V single points on 6 structures in our DFT code, with a search for lower electronic states (127 atoms): 140 s on one H100."]}